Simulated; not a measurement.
{"property": "core-level binding energies and their shifts (XPS)", "surface": "bare Co(0001)", "species": "H2O (water), adsorbed whole. Its O is bonded to 1 Co of the surface.", "structure_from": "r²SCAN+rVV10 in our DFT code relaxed it, after a search with a learned potential. It's the lowest structure found in which the adsorbate stays whole, and its reactions, which may lead lower, weren't searched for. In that functional it lies at -0.55 eV from the clean slab and the free adsorbate.", "series": ["Core levels after adsorption of the hydrides of C, N, O and F on bare Co(0001), changing the element", "Core levels after adsorption of the hydrides of group 16 on bare Co(0001), changing the element", "Core levels after adsorption of water and the alcohols, ROH, on bare Co(0001), changing the group R", "Core levels after adsorption of OHx on bare Co(0001), changing the number of H", "Core levels after adsorption of oxidants on bare Co(0001), changing the oxidant", "Core levels after adsorption of H2O on the close-packed faces of bare metals, changing the metal", "Core levels after adsorption of H2O on the metals, nitrides and oxides that meet in selective deposition, changing the surface"], "slab": "The slab was cut from the bulk crystal, with 4 atomic layers. The lowest 2 are held at the bulk's places. Here its cell has 64 Co, O and 2 H in all, on 0.84 nm², which makes 1.19 of the added species per nm².", "definition": "A binding energy is the energy that takes one electron out of that atom's core shell, with the other electrons relaxed and the nuclei held, as in the main line of an X-ray photoelectron spectrum (XPS). It counts from the Fermi level. For a shift from a gas, the clean face's work function is added. A shift is this line less the other, so that a positive one is a higher binding energy. Its initial-state part is the change in the depth of the shell's Kohn–Sham level without a hole, and its final-state part is the rest, which is negative where the hole is better screened. Satellites, multiplets and vibrations are left out.", "method": "Plane-wave PAW DFT in VASP 6.6.1, in r²SCAN, RPBE and PBEsol, all on that one structure, with a cutoff of 450 eV, real-space projectors, Gaussian smearing of 0.15 eV, a shifted 3×3 mesh, and the Coulomb kernel cut off across the vacuum. The PAW files are Co, O and H. Each energy is the difference of two self-consistent total energies, with and without the hole (ΔSCF). The hole is spherical and has no spin, and the rest of the core is frozen. The runs are spin-polarised, with a free moment. The electron goes to the Fermi level. Our own classical correction, for a charge and its mirror image with the calculated dipole, takes out the repulsion of the hole's periodic images. Charges are Bader's, from critic2, and count the hole's own. They're only a rough guide to a shift, since a hole makes its atom's basin swell, and the border between two atoms of one element moves easily. So a species' gain of Bader electrons overstates what the hole draws from the slab, most of all where its atom is bonded to the surface. A bond here is a distance within about 0.4 Å of the sum of two covalent radii.", "scale": "The calculation gives only differences, so each functional is made to match one measured line of each element, which no shift depends on: O 1s at 539.9 eV in H2O gas (as given by Ozaki et al., 2016); Co 2p3/2 at 778.06 eV from the Fermi level in CoTe₂ (as given by Shelke et al., 2025).", "known_errors": "Our lab check was on faces of metals, clean and with atoms or small molecules. r²SCAN missed 19 measured shifts of the substrate's own top atoms by 0.07 eV on average, or 20% of their mean size (RPBE by 0.06 eV and PBEsol by 0.06 eV), and by 0.1 at most, and had the right sign in 15 of the 15 of 0.2 eV or more. It missed 34 binding energies by 0.20 eV on average, or 0.05% (RPBE by 0.26 eV and PBEsol by 0.27 eV), and by 0.7 at most. In a change of those from one species or surface to another it missed by 0.29 eV, or 23% of the changes' mean size. That met our own marks. The scale of Co is set in a metallic crystal, and carries over to other materials less well. On such scales r²SCAN's binding energies of gases were off from measurements by -0.1 to +0.1 eV for Sn, -1.2 to -0.3 eV for Ti, -1.1 to -0.3 eV for Cr, +0.3 to +0.4 eV for Fe and +0.2 to +0.9 eV for Co (at most 0.3%), and no other element was tested. A distance between such a line and another element's has that error too, and shifts between like compounds should be surer. On the molecules by which we chose the PAW files, r²SCAN's shifts differed on average from those of all-electron PySCF, whose whole core relaxes, by 0.03 eV for O (2%; 8 molecules; 0.05 eV in the final-state part alone) and 0.04 eV for Co (5%; 2 molecules; 0.17 eV in the final-state part alone). In tests on Al, Cu or Ru, a line moved by 0.02 eV on average and 0.07 at most with the holes twice as far apart, at the same coverage (6 holes, in PBEsol); by 0.01 eV on average and 0.02 at most with a finer k-mesh (6 holes, in PBEsol); by 0.04 eV on average and 0.14 at most with a cutoff of 600 eV and exact projectors (6 holes, in r²SCAN). At the top of a tall species the holes' distance moved one by 0.11 eV. No thicker slab of a metal was tested. No shift of a surface species from a free molecule was checked against measurements, and such a one also has the error of the face's vacuum level. The lines are for this coverage, and include the field of the species in the other cells. In three PBEsol tests outside metals, a quarter of the coverage moved a line by 0.14 to 0.37 eV, or 14 to 27% of the species' change to the vacuum level. A line also depends on its structure: bonds 0.02 Å shorter moved one molecule's Hf 4f by 0.22 eV.", "substrate": {"about": "Its own lines are of a hole in a supercell of 36 atoms of the bulk crystal, at the slab's calculated lattice. The scales' crystals have lattices of their own, so even a pure metal's line can differ a little from the one that sets its scale.", "binding_energy_eV": {"Co 2p3/2": {"r²SCAN": 778.42, "RPBE": 778.29, "PBEsol": 778.35}}, "clean_face's_work_function_eV": {"r²SCAN": 5.01, "RPBE": 4.78, "PBEsol": 5.1}, "work_function_with_the_species_in_r²SCAN_eV": 4.4}, "lines": [{"line": "O 1s", "atom": "O1", "which_is": "O in H2O, bonded to 2 H, and to Co of the surface", "atoms_like_it_with_itself": 1, "bond_lengths_ang": {"H": [0.97, 0.97], "surface Co": [2.17]}, "height_over_the_clean_face's_outermost_heavy_atom_ang": 2.3, "binding_energy_eV": {"r²SCAN": 533.26, "RPBE": 533.22, "PBEsol": 533.18}, "shifts": [{"from": "free H2O's O bonded to 2 H", "eV": {"r²SCAN": -1.62, "RPBE": -1.9, "PBEsol": -1.62}, "initial-state_part_in_r²SCAN_eV": 2.2, "final-state_part_in_r²SCAN_eV": -3.82}], "in_r²SCAN": {"bader_charge_without_and_with_the_hole_e": [-1.25, -0.98], "species'_gain_of_bader_electrons_with_the_hole": 0.52, "correction_for_the_hole's_images_already_included_eV": -0.02}}, {"line": "Co 2p3/2", "atom": "Co2", "which_is": "surface Co bonded to 9 Co, and to O of the species", "atoms_like_it_with_itself": 1, "bond_lengths_ang": {"Co": "2.48 to 2.49", "species O": [2.17]}, "height_over_the_clean_face's_outermost_heavy_atom_ang": 0.1, "doubt": "The atom has a moment, so its measured line is split by the hole's spin, and this is only about the mean of those parts.", "binding_energy_eV": {"r²SCAN": 778.31, "RPBE": 778.14, "PBEsol": 778.2}, "shifts": [{"from": "the substrate's own line", "eV": {"r²SCAN": -0.11, "RPBE": -0.15, "PBEsol": -0.15}, "initial-state_part_in_r²SCAN_eV": -0.17, "final-state_part_in_r²SCAN_eV": 0.06}], "in_r²SCAN": {"bader_charge_without_and_with_the_hole_e": [0.15, 0.04], "moment_without_and_with_the_hole_muB": [1.88, 0.57], "correction_for_the_hole's_images_already_included_eV": 0.0}}], "agreement_of_the_functionals": {"shifts_whose_sign_they_agree_on": 2, "shifts_whose_sign_they_disagree_on": 0, "their_mean_span": "0.16 eV, or 18% of the shifts' mean size"}, "clean_face's_top_atoms'_binding_energies_in_r²SCAN_eV": ["Co bonded to 9 Co, 0.0 Å deep: 778.28", "Co bonded to 12 Co, 1.9 Å deep: 778.47"], "structure": {"about": "In Å, with z along the outward normal. The atoms with lines are numbered, and the rest of the species and the slab's nearest atoms follow.", "cell_ang": [[9.853, 0.0, 0.0], [-4.927, 8.533, 0.0], [0.0, 0.0, 19.0]], "atoms": ["O1 0.00 0.00 0.00", "Co2 -0.01 -0.01 -2.17", "H 0.04 0.93 0.26", "H 0.85 -0.38 0.26", "Co -0.02 -1.41 -4.21", "Co -1.23 0.70 -4.22", "Co 1.20 0.70 -4.22", "Co 1.23 2.14 -2.33", "Co -1.25 -2.15 -2.32", "Co -2.49 0.00 -2.33", "Co 1.24 -2.15 -2.33", "Co -1.25 2.14 -2.33", "Co 2.47 -0.01 -2.33", "Co 2.45 -1.43 -4.25", "Co -0.01 2.85 -4.25", "Co -2.48 -1.43 -4.25"]}, "run_times": ["the ground state of a slab in VASP, in PBEsol and then RPBE and then r²SCAN (67 atoms): 4,800 s on 16 vCPUs (AMD EPYC).", "a core hole of a slab in VASP, in PBEsol and then RPBE and then r²SCAN, 2 runs (67 atoms): 4,113 to 4,379 s each on 16 vCPUs (Intel Xeon)."]}